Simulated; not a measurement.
{"formula": "Fe2GeS4", "space_group": "Pnma", "property": "altermagnetism and spin splitting", "method": {"name": "r²SCAN", "program": "dft", "known_error": "Its classing of a given order agreed with a second analysis for all 137 antiferromagnets in our tests, and r²SCAN overstated the largest splitting by 40% in the one metal that we set against photoemission (Yang et al., arXiv:2405.12575)."}, "notes": ["A mean splitting is over a k-mesh with points where symmetry allows no splitting, which in our tests made it typically 5% too low, and can hide most of a small one.", "The remaining notes are on the crystal's structure and ground state.", "A real form can lie above another if it is made at high pressure or temperature. DFT can also misrank two forms, as r²SCAN puts rutile above anatase, and hcp Co above bcc.", "r²SCAN's large moments can open a gap in a chalcogenide or pnictide of Fe, Co or Ni that is really a metal, as FeSe is, though a real gap may also be over twice as wide.", "r²SCAN can choose the wrong magnetic order, or give one to a crystal that really has none."], "caution": "The crystal's structure or ground state is in some doubt; see the notes after the results.", "values": {"is_altermagnet": true, "largest_spin_moment_within_a_sphere_μB": 3.39, "wave_type": "d", "mean_splitting_in_the_top_1_eV_of_filled_states_eV": 0.018, "mean_splitting_in_the_bottom_1_eV_of_empty_states_eV": 0.012, "largest_splitting_in_those_filled_states_eV": 0.181, "is_clearly_below_other_sorts_of_order": true, "best_other_order_less_best_altermagnet_meV_per_magnetic_atom": 8.0}, "measured": ["Measured on Fe2GeS4 (phase not stated): ordered moment 3.98 μB (for Fe, 4.2 K, Fe I site).", "Measured on Fe2GeS4 (phase not stated): ordered moment 3.6 μB (for Fe, 4.2 K, Fe II site)."], "structure": {"cell": {"a": 12.36, "b": 7.164, "c": 5.915}, "sites": [["Fe", "4a", 0, 0, 0], ["Fe", "4c", 0.2274, 0.25, 0.4912], ["Ge", "4c", 0.4119, 0.25, 0.9199], ["S", "4c", 0.0756, 0.25, 0.7444], ["S", "4c", 0.4072, 0.25, 0.2948], ["S", "8d", 0.1664, 0.5061, 0.2498]], "relaxed_in": "r²SCAN", "starting_structure": "a measured one from the Crystallography Open Database"}, "ground_state": {"method": "r²SCAN", "program": "dft", "energy_above_hull_meV_per_atom": 42, "magnetic_order": "antiferromagnetic"}, "notes_on_the_results": {"notes": ["In the calculated order, spins are parallel out to 3.82 Å, and opposed in all of the Fe1–Fe2 pairs at 4.42 Å and in all at 4.49 Å. An element's sites are numbered as they come in the structure. The real crystal's pattern can be another.", "It is an altermagnet, of d-wave type. No translation or inversion takes one spin's atoms to the other's, but a twofold screw rotation does. So the two spins' bands are split, with a sign that changes across two surfaces through Γ. Of the orders that were searched, the best that isn't an altermagnet lies 8 meV per Fe higher. An order that alternates from cell to cell is no altermagnet. For each of the 7 distinct ways to double the cell, the one that is most like this order was also run, with no atom moved from this order's own relaxed structure. The lowest of those, which alternates across the (100) planes, lies 13 meV per Fe higher. The energy that is given for the best other order counts the lowest of the doubled cells too.", "The splittings leave out spin–orbit coupling, and are between each band and the same band of the other spin at its k-point. The largest splitting found in the top 1 eV of the filled states is 0.18 eV, between −0.82 and −0.63 eV from the valence top, at a point near k = (0.12, 0.25, 0.3). Bands are paired in order of energy, which understates a splitting where they cross. Here k is in the reciprocal axes of the conventional cell.", "The remaining notes are on the crystal's structure and ground state.", "The crystal lies 42 meV per atom above another structure of this formula, one from our own calculations in space group P-42m."]}, "run_times": {"this_property": ["r²SCAN single point, 8 runs (spin-polarised): from 31 s (28 atoms, 48 k-points) to 2.0 min (56 atoms, 24 k-points) on 16 vCPUs (AMD EPYC), summing to 9.8 min."]}}